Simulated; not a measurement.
{"molecule": "Mo(EtCp)(CO)", "what": "The cross section and rate for the ionisation of carbonyl(ethylcyclopentadienyl)molybdenum by electrons, with its polarisability, in the gas", "formula": "C8H9MoO", "ligands": {"EtCp": "ethylcyclopentadienyl", "CO": "carbonyl"}, "about": "Each species is calculated as one molecule in vacuum, in its lowest form found. Molecules are chosen to fill series, and some have never been made.", "series": ["The ions of M(EtCp)(CO), in the gas", "The ions of Mo(CO)X, in the gas", "The ions of Mo(EtCp)(CO)ₙ, in the gas"], "method": {"structure": "The lowest form found of the neutral, a doublet, from starts that the learned potential OrbMol-v2 proposed. It was relaxed in ωB97X-D3(BJ), in PySCF.", "cross_section": "The binary-encounter-Bethe (BEB) model of Kim and Rudd (Phys. Rev. A 50, 3954), a formula with no fitted constant, on the binding and kinetic energies of Hartree–Fock orbitals from PySCF 2.15.1. Those are in def2-TZVP. The level with the largest share (93%) of the orbital that ωB97X-D3(BJ)'s ion lacks is moved to ωB97M-V's vertical ionisation energy, as is any that lies above that, and the others keep Hartree–Fock's energies, which are often too deep. The rates depend strongly on those levels, so they're rougher than the peak. It's the total over all the ions that a collision gives, but leaves out excitation followed by autoionisation. Orbitals of like energies are listed together. Atoms beyond Ne have that basis uncontracted, and SBKJC core potentials, after Huo and Kim (Chem. Phys. Lett. 319, 576). Ionisation from those cores is left out.", "on_G₀W₀'s_levels": "The same sum, on ωB97X-D3(BJ)'s orbitals in that basis, with their binding energies from PySCF's G₀W₀ (density-fitted, by analytic continuation), and with no level moved. Each estimates a band of the photoelectron spectrum, without spin–orbit coupling, though beyond about 20 eV a real band often breaks up into satellites. Levels that DFT puts deeper than 40 eV only keep DFT's energies, and are marked so. A level's make-up is Löwdin's, in the free atoms' orbitals. Each spin has levels of its own, which only roughly stand for the ion's multiplets.", "dipole_and_polarisability": "ωB97M-V without its VV10 term, in PySCF, with all electrons in x2c-TZVPPall and diffuse functions. The polarisability is the electronic part alone, from the dipole in small static fields."}, "checks_against_measurements": ["On 1 measured peak cross section of a transition metal's compound, BEB on Hartree–Fock's levels is off by 0.30 Å² (2.0%), but that is too few to judge. BEB on G₀W₀'s levels is off by 9.7%.", "The rates, and the cross sections away from the peak, aren't checked.", "On 23 measured first photoelectron bands of transition metals' compounds (mostly closed shells), G₀W₀ is off by a mean of 0.25 eV (2.6%) and at most 0.7 eV, which passes the limit of 5% that was set beforehand. Their deeper levels aren't checked.", "On 16 measured polarisabilities (of hydrides, halides, three metallocenes and OsO4), ωB97M-V is off by a mean of 0.31 Å³ (3.6%), which passes the limit of 6% that was set beforehand, as do its trends. It had no case like this one, so this counts as unchecked."], "doubts": ["Some of these results are doubtful; see the notes after them."], "vertical_ionisation_energy_eV": {"ωB97M-V": 6.46, "PBE0-D3(BJ)": 6.44, "r²SCAN-D4": 6.43, "B2GP-PLYP-D3(BJ)": 6.53}, "Hartree–Fock_orbitals_[binding_eV,kinetic_eV,electrons]": [[7.0, 40.6, 2, "moved to the ionisation energy"], [8.1, 42.7, 1], [9.0, 48.7, 1], [9.5, 33.0, 1], [9.5, 49.0, 1], [9.9, 32.9, 1], [9.9, 37.6, 1], [10.2, 34.9, 1], [13.1, 31.6, 2], [13.4, 34.0, 4], [14.3, 36.2, 1], [14.4, 31.9, 1], [14.7, 36.4, 2], [14.7, 47.2, 2], [15.3, 34.3, 4], [15.7, 38.4, 2], [16.0, 31.8, 1], [16.1, 39.0, 1], [16.1, 50.6, 2], [16.8, 26.2, 1], [17.0, 29.9, 1], [18.8, 31.0, 2], [19.6, 65.9, 1], [20.0, 32.2, 2], [20.4, 56.8, 1], [20.6, 35.3, 1], [20.6, 43.5, 1], [23.1, 35.9, 2], [26.2, 40.5, 3], [26.5, 40.9, 1], [28.7, 36.6, 2], [32.1, 39.1, 2], [38.5, 76.3, 2], [47.6, 50.0, 2], [49.1, 48.6, 1], [50.9, 49.2, 3], [79.5, 32.7, 1], [81.7, 32.4, 1], [306.1, 435.9, 16], [559.7, 794.4, 2]], "BEB_cross_section_Å²": {"8 eV": 0.491, "10 eV": 1.41, "12 eV": 2.86, "15 eV": 5.09, "20 eV": 9.93, "30 eV": 17.2, "50 eV": 23.1, "70 eV": 24.5, "100 eV": 23.9, "200 eV": 19.0, "500 eV": 11.2, "1000 eV": 6.84}, "its_peak": {"eV": 74, "Å²": 24.5}, "BEB_rate_coefficient_for_Maxwellian_electrons_m³_per_s": {"kT = 2 eV": {"value": 1.8e-15, "with_the_methods'_highest_and_lowest_ionisation_energies": [1.7e-15, 1.8e-15]}, "kT = 3 eV": {"value": 9e-15, "with_the_methods'_highest_and_lowest_ionisation_energies": [8.8e-15, 9.1e-15]}, "kT = 5 eV": {"value": 4.2e-14, "with_the_methods'_highest_and_lowest_ionisation_energies": [4.2e-14, 4.3e-14]}, "kT = 10 eV": {"value": 1.8e-13, "with_the_methods'_highest_and_lowest_ionisation_energies": [1.8e-13, 1.9e-13]}}, "on_G₀W₀'s_levels": {"G₀W₀_levels_[binding_eV,kinetic_eV,electrons,make-up]": [[6.5, 46.3, 2, "70% Mo 4d"], [6.6, 45.7, 1, "68% Mo 4d"], [6.9, 47.4, 1, "76% Mo 4d"], [7.1, 47.3, 1, "85% Mo 4d"], [9.2, 35.9, 2, "74% C 2p"], [9.5, 34.6, 2, "78% C 2p"], [12.3, 34.2, 6, "69% C 2p, 26% H 1s"], [12.8, 39.7, 2, "58% C 2p"], [13.3, 36.4, 2, "77% C 2p, 20% H 1s"], [13.6, 47.1, 1, "49% O 2p, 41% C 2p"], [13.7, 37.5, 2, "60% C 2p"], [13.7, 42.5, 6, "52% C 2p, 30% O 2p"], [13.9, 41.8, 1, "48% C 2p, 24% O 2p"], [14.6, 32.0, 2, "67% C 2p, 22% H 1s"], [15.4, 27.3, 2, "65% C 2p, 23% H 1s"], [16.8, 34.1, 2, "57% C 2p, 20% H 1s"], [17.0, 63.4, 2, "42% O 2p, 23% C 2s"], [17.8, 31.6, 2, "52% C 2p, 25% H 1s"], [18.1, 35.9, 2, "50% C 2p, 24% C 2s"], [20.3, 36.7, 2, "37% C 2s, 31% C 2p"], [22.5, 41.4, 4, "53% C 2s, 28% C 2p"], [24.6, 37.3, 2, "60% C 2s"], [26.9, 39.7, 2, "63% C 2s, 22% C 2p"], [32.2, 77.3, 2, "58% O 2s"], [43.6, 49.4, 4, "97% Mo 4p", "DFT's"], [44.5, 49.4, 2, "98% Mo 4p", "DFT's"], [70.9, 32.9, 2, "95% Mo 4s", "DFT's"], [280.0, 435.5, 16, "99% C 1s", "DFT's"], [523.2, 793.7, 2, "100% O 1s", "DFT's"]], "BEB_cross_section_Å²": {"8 eV": 0.863, "10 eV": 2.34, "12 eV": 4.03, "15 eV": 7.32, "20 eV": 13.4, "30 eV": 21.6, "50 eV": 28.0, "70 eV": 29.1, "100 eV": 28.1, "200 eV": 22.1, "500 eV": 12.9, "1000 eV": 7.81}, "its_peak": {"eV": 70, "Å²": 29.1}, "BEB_rate_coefficient_for_Maxwellian_electrons_m³_per_s": {"kT = 2 eV": 2.7e-15, "kT = 3 eV": 1.3e-14, "kT = 5 eV": 5.8e-14, "kT = 10 eV": 2.4e-13}, "agreement": "Its first level, at 6.42 eV, is 1% below ωB97M-V's vertical ionisation energy without its spin–orbit shift. Its peak is 19% above that on Hartree–Fock's levels, and its rate at kT = 3 eV is 44% above theirs."}, "in_ωB97M-V": {"dipole_moment_D": 3.47, "mean_polarisability_Å³": 19.9}, "atoms_in_ωB97X-D3(BJ)_Å": "Mo 0.000 0.000 0.000; C -0.391 2.063 -0.646; C 0.596 2.084 0.409; C 0.471 2.822 1.716; C 1.240 2.180 2.869; C 1.756 1.416 -0.108; C 1.521 1.019 -1.457; C 0.188 1.396 -1.776; H -1.366 2.547 -0.608; H -0.597 2.887 1.975; H 0.821 3.859 1.569; H 0.889 1.150 3.041; H 1.098 2.749 3.801; H 2.322 2.143 2.666; H 2.682 1.247 0.444; H 2.227 0.515 -2.115; H -0.312 1.216 -2.730; C -1.338 0.107 1.390; O -2.109 0.420 2.205", "notes_on_the_results": {"doubts": ["In the reference determinant of B2GP-PLYP-D3(BJ), Mo(EtCp)(CO) is a mixture of spins (⟨S²⟩ is 0.92, against 0.75 for a pure doublet), which makes B2GP-PLYP-D3(BJ) less sure."]}, "run_times": ["ωB97X-D3(BJ) relaxations of a neutral species, with its vibrations, and its single points in four functionals and with spin–orbit coupling, and its ions at that structure, its Hartree–Fock orbitals and its dipole in small fields, in PySCF (19 atoms): 4,771 s on 16 vCPUs (AMD EPYC).", "ωB97X-D3(BJ) single points of a neutral and its cation, with the neutral's Hartree–Fock orbitals and G0W0 levels, in PySCF (19 atoms): 244 s on 16 vCPUs (AMD EPYC)."]}